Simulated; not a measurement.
{"formula": "Mg2Ru5GaB2", "space_group": "Pmc2_1", "property": "magnetic moments under pressure", "method": {"name": "r²SCAN, from cells of slightly less and more volume with the shape and atoms relaxed, at 0 K", "program": "dft", "known_error": "In our tests of r²SCAN on three strongly magnetic metals, the net moment's fall with pressure was within 12% of the measured one in two of them, but three times too small in YFe₂, and in 29 crystals whose d ln m/d ln V was 1 or more, another meta-GGA found no magnetic order in half, and typically differed by a factor of two in the rest."}, "caution": "The crystal's structure or ground state is in some doubt; see the notes after the results.", "structure": {"cell": {"a": 2.926, "b": 9.413, "c": 9.297}, "sites": [["Mg", "2a", 0, 0.083, 0], ["Mg", "2a", 0, 0.4167, 0.3733], ["Ru", "2b", 0.5, 0.0194, 0.7492], ["Ru", "2b", 0.5, 0.1779, 0.4927], ["Ru", "2b", 0.5, 0.246, 0.1925], ["Ru", "2b", 0.5, 0.3361, 0.9196], ["Ru", "2b", 0.5, 0.4545, 0.6323], ["Ga", "2a", 0, 0.2427, 0.7139], ["B", "2a", 0, 0.1323, 0.3339], ["B", "2a", 0, 0.3867, 0.0841]], "relaxed_in": "r²SCAN", "starting_structure": "a calculated one from the Alexandria database"}, "values": {"log_moment_slope_with_log_volume": 6.58, "hydrostatic_bulk_modulus_GPa": 196}, "ground_state": {"method": "r²SCAN", "program": "dft", "energy_above_hull_meV_per_atom": 54, "magnetic_order": "antiferromagnetic", "kind_of_order_is_decided_in_this_method": false}, "notes_on_the_results": {"notes": ["With 2% less and more volume (steps of 0.02 in ln V), and the shape and atoms relaxed, in the same magnetic order, the pressure changes by +4.10 and −3.72 GPa, which is a bulk modulus of 196 GPa. Each 1% of volume changes a by 0.23%, b by 0.38% and c by 0.39%.", "The integral of the spin density's size, which is 0.21 μB per atom, changes by −14.24% when squeezed and by +12.09% when stretched, so d ln m/d ln V is 6.58.", "The remaining notes are on the crystal's structure and ground state.", "The crystal's relaxation began in space group P4/mbm with 20 atoms in the primitive cell, and didn't keep that symmetry.", "The magnetic order is undecided, since the lowest states are too close to rank with confidence. DFT often gives a metal weak moments that the real one lacks, so this one's may not be real.", "The ground state leaves out spin–orbit coupling, which is strong on Ru, and can change or remove the moments, and with them the order and any gap."]}, "run_times": {"this_property": ["r²SCAN relaxation in a fixed cell, 9 runs (20 atoms, 352 k-points, spin-polarised): from 3.3 min (4 steps) to 11 min (7 steps) on 16 vCPUs, summing to 53 min."]}}